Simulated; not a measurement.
{"formula": "C8H7O9Tb", "space_group": "P-1", "property": "dielectric response", "method": {"name": "r²SCAN perturbation theory for the field, and r²SCAN+rVV10 finite displacements for the vibrations, at 0 K", "program": "our DFT code", "known_error": "In our tests against measurements, in r²SCAN, electronic permittivities of main-group and closed-shell compounds were typically 4% too high (65 crystals), and static ones under 20 were 4% off (85, mostly measured at room temperature); in oxides with 4f in the core, three electronic ones were within 7% and four static ones under 30 were 1 to 22% off, but no tested crystal was molecular or hydrogen-bonded."}, "notes": ["Any group that turns in the real crystal, and would add to the static permittivity, is held here in one orientation.", "The indices and the reflectance, at normal incidence, hold well below the gap and above the vibrations, and the polarisability is by Clausius and Mossotti's relation. A single permittivity is a mean over directions, and the single index and the reflectance follow from the mean electronic permittivity. The principal indices are listed lowest first, and the birefringence is their spread.", "Tensors have x along a and y in the plane of a and b, and a Born tensor is that of the atom at its site's listed position, with a row for each direction of the field. An element's sites are numbered in the structure's order.", "The listed frequencies are harmonic, at Γ and transverse, with each degenerate set given once. Stability away from Γ wasn't calculated.", "The remaining notes are on the crystal's structure and ground state.", "Tb is calculated as trivalent, with its 4f electrons held in the core, so their moment and levels are left out. Its PAW file is pslibrary's, regenerated with an added f projector that was set by agreement with VASP.", "Tb's filled 4f level can really lie above the anions' bands, and narrow the gap greatly.", "The gap in r²SCAN+rVV10 is usually too narrow, unless a real 4f level lies inside it."], "caution": "Some of these results are doubtful; see the notes after them.", "structure": {"cell": {"a": 6.96, "b": 7.861, "c": 9.117, "alpha": 68.09, "beta": 86.18, "gamma": 83.62}, "sites": [["Tb", "2i", 0.2426, 0.0097, 0.3667], ["H", "2i", 0.0481, 0.6767, 0.2424], ["H", "2i", 0.2366, 0.7005, 0.0349], ["H", "2i", 0.2553, 0.4669, 0.8983], ["H", "2i", 0.3278, 0.0824, 0.8646], ["H", "2i", 0.3628, 0.4377, 0.581], ["H", "2i", 0.4165, 0.3533, 0.1753], ["H", "2i", 0.5703, 0.2254, 0.2878], ["C", "2i", 0.035, 0.2014, 1.0016], ["C", "2i", 0.0805, 0.2912, 0.828], ["C", "2i", 0.1162, 0.6499, 0.6915], ["C", "2i", 0.202, 0.4591, 0.7909], ["C", "2i", 0.2291, 0.1196, 0.6408], ["C", "2i", 0.2533, 0.1928, 0.7672], ["C", "2i", 0.3605, 0.3704, 0.7098], ["C", "2i", 0.4365, 0.6662, 0.2326], ["O", "2i", 0.0601, 0.3048, 0.2949], ["O", "2i", 0.0677, 0.0841, 0.6105], ["O", "2i", 0.1405, 0.777, 0.9458], ["O", "2i", 0.165, 0.1141, 0.0931], ["O", "2i", 0.2384, 0.7524, 0.601], ["O", "2i", 0.3236, 0.7754, 0.2766], ["O", "2i", 0.38, 0.0982, 0.5609], ["O", "2i", 0.3903, 0.5942, 0.1389], ["O", "2i", 0.4632, 0.2231, 0.2242]], "relaxed_in": "r²SCAN+rVV10", "starting_structure": "a measured one from the Crystallography Open Database"}, "values": {"static_permittivity": 5.38, "electronic_permittivity": 2.8, "ionic_permittivity": 2.59, "refractive_index": 1.67, "principal_refractive_indices": [1.625, 1.662, 1.729], "birefringence": 0.104, "reflectance_below_the_gap": 0.063, "electronic_polarisability_Å3_per_formula_unit": 20.6, "static_permittivity_tensor": [[6.34, -0.38, 0], [-0.38, 4.76, 0.38], [0, 0.38, 5.05]], "electronic_permittivity_tensor": [[2.97, -0.05, -0.02], [-0.05, 2.76, 0.05], [-0.02, 0.05, 2.66]], "born_charges_e": [{"site": "Tb", "mean": 4.18, "tensor": [[4.13, -0.27, 0.05], [0.07, 4.22, -0.07], [0.08, 0.22, 4.19]]}, {"site": "H1", "mean": 0.11, "tensor": [[0.21, 0.08, 0.02], [0.04, 0.13, 0.02], [0.03, -0.01, -0.02]]}, {"site": "H2", "mean": 0.97, "tensor": [[1.48, -0.47, 1.05], [-0.11, 0.38, -0.11], [0.75, -0.3, 1.06]]}, {"site": "H3", "mean": 0.08, "tensor": [[0.16, -0.01, -0.01], [-0.06, 0.03, -0.05], [-0.02, 0, 0.04]]}, {"site": "H4", "mean": 0.1, "tensor": [[0.12, 0.02, -0.08], [0.06, 0.03, 0.03], [-0.02, -0.02, 0.14]]}, {"site": "H5", "mean": 0.04, "tensor": [[0.02, 0.05, 0.03], [0.01, 0.14, -0.02], [-0.02, -0.02, -0.03]]}, {"site": "H6", "mean": 0.66, "tensor": [[0.4, 0.02, -0.03], [-0.08, 1.1, -0.18], [0.01, -0.05, 0.46]]}, {"site": "H7", "mean": 0.63, "tensor": [[0.99, 0.1, 0.37], [0.15, 0.45, 0.1], [0.13, 0.05, 0.44]]}, {"site": "C1", "mean": 1.64, "tensor": [[2.33, -0.62, -0.49], [-0.55, 0.52, -0.33], [0.35, -0.42, 2.07]]}, {"site": "C2", "mean": -0.23, "tensor": [[-0.27, -0.11, 0.21], [-0.06, -0.04, 0.06], [0.18, 0.23, -0.38]]}, {"site": "C3", "mean": 1.77, "tensor": [[2.52, -0.2, -0.69], [-0.51, 1.51, -0.97], [-0.62, -0.76, 1.27]]}, {"site": "C4", "mean": -0.06, "tensor": [[-0.01, 0.14, -0.1], [0.34, -0.07, 0.24], [-0.22, 0.02, -0.09]]}, {"site": "C5", "mean": 1.77, "tensor": [[2.74, 0.2, -0.13], [0.29, 1.25, 1.18], [-0.16, 0.81, 1.32]]}, {"site": "C6", "mean": -0.09, "tensor": [[0.04, 0.03, -0.1], [-0.2, -0.11, -0.23], [-0.26, -0.14, -0.19]]}, {"site": "C7", "mean": -0.05, "tensor": [[-0.3, -0.2, -0.21], [-0.01, 0.12, -0.01], [-0.05, -0.01, 0.04]]}, {"site": "C8", "mean": 1.81, "tensor": [[2.17, -0.29, 0.64], [-0.38, 2.15, 1.22], [0.22, 1.16, 1.09]]}, {"site": "O1", "mean": -1.44, "tensor": [[-2.1, 0.81, -0.04], [0.7, -1.42, 0.33], [0.19, 0.11, -0.8]]}, {"site": "O2", "mean": -1.6, "tensor": [[-2.71, -0.66, -0.36], [-0.5, -1.08, -0.47], [0.01, -0.28, -1.01]]}, {"site": "O3", "mean": -1.31, "tensor": [[-2.23, 0.62, 0], [0.36, -0.58, -0.03], [-0.29, 0.15, -1.13]]}, {"site": "O4", "mean": -1.37, "tensor": [[-1.31, 0.33, -0.5], [0.29, -0.72, 0.32], [-0.69, 0.23, -2.06]]}, {"site": "O5", "mean": -1.64, "tensor": [[-1.71, -0.6, 0.6], [-0.29, -1.41, 0.8], [0.51, 0.77, -1.79]]}, {"site": "O6", "mean": -1.65, "tensor": [[-1.62, 0.75, 0.06], [0.82, -2.4, -0.66], [0.29, -0.83, -0.93]]}, {"site": "O7", "mean": -1.53, "tensor": [[-2.02, 0.4, 0.48], [0.13, -1.2, -0.71], [0.19, -0.64, -1.38]]}, {"site": "O8", "mean": -1.55, "tensor": [[-1.58, 0.07, -0.8], [-0.38, -1.74, -0.73], [-0.68, -0.41, -1.33]]}, {"site": "O9", "mean": -1.22, "tensor": [[-1.45, -0.19, 0.03], [-0.16, -1.24, 0.26], [0.1, 0.13, -0.98]]}], "infrared_active_frequencies_cm-1": [101, 113, 128, 141, 147, 156, 170, 175, 195, 199, 210, 222, 227, 236, 255, 271, 288, 296, 321, 343, 367, 381, 427, 460, 503, 516, 552, 573, 642, 671, 677, 693, 748, 756, 772, 776, 783, 813, 946, 959, 1007, 1022, 1032, 1050, 1090, 1105, 1136, 1165, 1180, 1191, 1198, 1246, 1284, 1306, 1344, 1396, 1408, 1412, 1441, 1483, 1546, 1575, 1599, 1682, 1707, 2356, 3043, 3049, 3062, 3131, 3456, 3514], "permittivity_that_each_adds": [0.04, 0.12, 0.53, 0.17, 0.04, 0.07, 0.13, 0.16, 0.06, 0.02, 0.13, 0.13, 0.09, 0.01, 0.02, 0.07, 0.03, 0.02, 0.03, 0.03, 0.02, 0.02, 0.01, 0.01, 0.03, 0.04, 0.0, 0.0, 0.04, 0.01, 0.03, 0.03, 0.01, 0.0, 0.01, 0.02, 0.01, 0.0, 0.0, 0.0, 0.0, 0.0, 0.0, 0.0, 0.0, 0.0, 0.0, 0.0, 0.0, 0.0, 0.0, 0.0, 0.0, 0.01, 0.0, 0.04, 0.04, 0.01, 0.01, 0.01, 0.03, 0.06, 0.03, 0.0, 0.02, 0.06, 0.0, 0.0, 0.0, 0.0, 0.01, 0.01], "other_optical_frequencies_cm-1": [53, 81, 86, 99, 114, 118, 134, 146, 154, 159, 168, 186, 201, 207, 218, 225, 241, 260, 275, 286, 296, 328, 341, 364, 390, 430, 453, 507, 516, 554, 581, 636, 669, 690, 694, 756, 761, 770, 780, 790, 812, 944, 960, 1009, 1023, 1032, 1050, 1090, 1105, 1137, 1161, 1183, 1190, 1203, 1252, 1283, 1308, 1343, 1393, 1403, 1412, 1445, 1488, 1559, 1582, 1594, 1674, 1696, 2356, 3043, 3048, 3062, 3130, 3454, 3513], "highest_polar_longitudinal_frequency_cm-1": 3527}, "ground_state": {"method": "r²SCAN+rVV10", "program": "our DFT code", "energy_above_hull_meV_per_atom": 125, "magnetic_order_without_4f_moments": "none"}, "notes_on_the_results": {"notes": ["Of the 2.59 that the ions add to the mean permittivity, 0.53 comes from the vibration at 128 cm⁻¹ (kinetic energy 50% Tb, 31% O and 17% C). The lowest vibration that adds 0.1 or more is at 113 cm⁻¹ (79% O and 10% Tb), and adds 0.12. The polar vibrations' mean frequency, weighted by what each adds and taken over inverse squares, is 180 cm⁻¹.", "The lowest optical vibration's kinetic energy is 60% O, 23% Tb and 15% C, and the highest one's 94% H.", "A proton lies in a short hydrogen bond, which harmonic vibrations describe poorly.", "The structure's symmetry forbids piezoelectricity."]}, "run_times": {"this_property": ["Our DFT code, r²SCAN+rVV10 finite-difference Γ-point phonons with their ground state (50 atoms, 24 k-points): 3.3 h on 16 vCPUs (Intel Xeon).", "Our DFT code, r²SCAN DFPT permittivity and Born charges with their ground state (50 atoms, 24 k-points): 4.2 min on 16 vCPUs (Intel Xeon).", "Together these used 54 vCPU-hours."]}}